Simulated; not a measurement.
{"reaction": "SiMe(NMe2)3 + NH3 → Si(NH2)(NMe2)3 + CH4", "what": "Exchange of Me in tris(dimethylamino)(methyl)silane with NH3, in the gas", "ligands": {"Me": "methyl", "NMe2": "dimethylamido", "NH2": "amido"}, "about": "Each species is calculated as one uncharged molecule in vacuum, in its lowest form found, whatever its form in a real solid, liquid or vapour. Molecules are chosen to fill series, and some have never been made.", "series": ["Exchange of X in Si(NMe2)3X with NH3, in the gas", "Exchange of Me in SiMeZ3 with NH3, in the gas", "Exchange of Me in SiMe(NMe2)3 with a co-reactant, in the gas"], "method": {"program": "The DFT code, in Gaussian basis sets, with all electrons and scalar relativity (X2C).", "structures": "Shapes, conformers and spins were searched with the learned potential OrbMol-v2. The lowest few of each spin were then relaxed in PBE0-D3(BJ), which also gave the harmonic vibrations. That used x2c-TZVPPall on C and H, and the energies' basis on other atoms.", "energies": "Single points on those structures, each with a search for lower electronic states, in x2c-TZVPPall (quadruple zeta from K on) with added diffuse functions, and with no counterpoise correction. Open shells are unrestricted, and so is a singlet where that lowers it. Each species has the spin that is lowest in ωB97M-V, which is the main method. ωB97M(2) is a double hybrid.", "CCSD(T)": "On restricted Hartree–Fock orbitals, in x2c-TZVPPall, plus MP2's change on going to x2c-QZVPPall with added diffuse functions. Hf to Hg instead have cc-pwCVTZ-PP and cc-pwCVQZ-PP, with core potentials. The valence is correlated, with any shells just under it, and the rest is frozen. It isn't extrapolated to a complete basis.", "thermal_terms": "An ideal gas at 1 bar, of rigid rotors with PBE0-D3(BJ)'s unscaled harmonic vibrations. The entropy of modes under about 100 cm⁻¹ is damped by Grimme's formula. Only one conformer counts, so entropies and free energies of floppy molecules are rough. All the methods share these terms, and the spin–orbit shift.", "charges_and_bond_orders": "Intrinsic charges and spin populations come from the DFT code's own form of intrinsic atomic orbitals, and bond orders are Wiberg–Mayer indices in similar orbitals.", "spin_orbit_coupling": "Only degenerate radicals' first-order lowering is counted, from their PBE0 orbitals, or for a free atom from the DFT code's built-in PBE atom."}, "check_against_measurements": "On 30 measured exchange enthalpies (nearly all the mean, per ligand, of replacing all of a centre's halides, methyls or hydrides with HF or water), ωB97M-V is off by a mean of 5 kJ/mol (11%), and passes the marks that were set beforehand. Its changes between like molecules are 19% off, and 58 of the 58 clear ones have the right sign. The other methods' mean errors are PBE0-D3(BJ) 15% on 32, r²SCAN-D4 10% on 32, ωB97M(2) 9.7%, CCSD(T) 7.6%. Cases that the two ωB97M functionals were probably fitted to don't count for those.", "check_of_the_search": "Of 139 random reactions that were searched again, with 2.5 times the effort and other random starts, 0 of 263 species and 2 of 32 saddles came out over 4 kJ/mol lower. The largest fall in a barrier was 41 kJ/mol (13%). The reaction enthalpies moved by a mean of 0.1 kJ/mol (0.04%). That leaves out 1 whose repeat hadn't ended.", "products_less_reactants": {"enthalpy_at_298_K_kJ_per_mol": {"ωB97M-V": -66.6, "PBE0-D3(BJ)": -63.4, "r²SCAN-D4": -68.7, "ωB97M(2)": -67.3, "CCSD(T)": -67.7}, "agreement": "The 5 values agree on its sign. They span 5 kJ/mol, or 8% of ωB97M-V's.", "its_parts_kJ_per_mol": {"ωB97M-V electronic energy": -66.2, "spin–orbit shift": 0.0, "PBE0-D3(BJ) zero-point energy": 0.5, "heating to 298 K": -0.9}, "PBE0-D3(BJ)_entropy_at_298_K_J_per_mol_K": -6, "ωB97M-V_Gibbs_energy_at_1_bar_kJ_per_mol": {"298 K": -65, "500 K": -64, "700 K": -63}, "D3(BJ)_dispersion's_part_of_PBE0's_value_kJ_per_mol": 2.4}, "barrier": {"path": "One step, in the reactant's spin, in which one molecule of the co-reactant binds to the centre, and passes a hydrogen to the leaving ligand's donor atom. No other mechanism was searched, and one may be faster. Any complex of the two reactants isn't calculated here. Where a Lewis acid meets a base such as NH3 or H2O, the barrier from their complex can be higher by 100 kJ/mol or more.", "search": "It's the lowest found in 40 tries with the learned potential OrbMol-v2, refined in PBE0-D3(BJ). Only the potential's own saddle, which lies close by, was followed downhill to both sides.", "check_against_measurements": "This kind of step is unchecked, as the check had no such case. A check on 9 measured activation energies (of β-hydride elimination from alkyls of B, Al and Ga, and of the decay of SiH4, Si2H6 and GeH4) missed its marks, as only 5 gave a saddle in PBE0. With ωB97M-V added for such saddles, 9 of the same cases give one, and ωB97M-V is off by a mean of 10 kJ/mol (6.3%), and most on Si2H6, whose saddle lies under its products. Its changes between like molecules are 83% off, and too few are clear for a verdict.", "from_the_separate_reactants_to_the_saddle_without_tunnelling": {"enthalpy_at_298_K_kJ_per_mol": {"ωB97M-V": 227.0, "PBE0-D3(BJ)": 219.4, "r²SCAN-D4": 216.2, "ωB97M(2)": 232.3, "CCSD(T)": 231.8}, "agreement": "The 5 values agree on its sign. They span 16 kJ/mol, or 7% of ωB97M-V's.", "its_parts_kJ_per_mol": {"ωB97M-V electronic energy": 232.7, "spin–orbit shift": 0.0, "PBE0-D3(BJ) zero-point energy": 0.6, "heating to 298 K": -6.4}, "PBE0-D3(BJ)_entropy_at_298_K_J_per_mol_K": -165, "ωB97M-V_Gibbs_energy_at_1_bar_kJ_per_mol": {"298 K": 276, "500 K": 309, "700 K": 340}, "D3(BJ)_dispersion's_part_of_PBE0's_value_kJ_per_mol": -16.7}, "saddle_in_PBE0-D3(BJ)": {"imaginary_wavenumber_cm⁻¹": 724, "breaking": [{"bond": "N–H", "length_Å": 1.103, "order": 0.62}, {"bond": "Si–C", "length_Å": 2.52, "order": 0.29}], "forming": [{"bond": "C–H", "length_Å": 1.642, "order": 0.21}, {"bond": "Si–N", "length_Å": 1.905, "order": 0.53}], "moving_hydrogen's_intrinsic_charge_e": 0.32, "centre's_intrinsic_charge_e": 1.45, "atoms_Å": "Si 0.000 0.000 0.000; C -1.341 -1.795 1.153; H -1.654 -2.801 0.833; H -2.214 -1.340 1.642; H -0.602 -1.959 1.939; C 1.450 -2.452 0.233; N 1.375 -1.032 -0.005; C 2.699 -0.456 -0.108; H 2.092 -2.920 -0.524; H 1.884 -2.684 1.215; H 0.467 -2.909 0.186; H 3.262 -0.904 -0.937; H 3.276 -0.630 0.810; H 2.649 0.618 -0.273; C 0.843 1.103 -2.427; N 0.485 1.336 -1.053; C 1.015 2.596 -0.603; H 1.934 1.145 -2.581; H 0.522 0.119 -2.772; H 0.400 1.853 -3.097; H 2.103 2.671 -0.768; H 0.560 3.436 -1.147; H 0.829 2.732 0.460; C -1.520 1.903 1.288; N -0.449 0.946 1.370; C -0.165 0.531 2.718; H -1.301 2.791 1.896; H -2.476 1.491 1.647; H -1.656 2.240 0.259; H 0.148 1.397 3.315; H -1.029 0.073 3.216; H 0.650 -0.193 2.729; N -1.362 -0.579 -1.199; H -1.670 -1.204 -0.343; H -1.973 0.144 -1.563; H -1.030 -1.164 -1.956"}}, "rates": {"method": "Transition-state theory for this one path, with no tunnelling or recrossing, for a free precursor molecule in 100 Pa of the co-reactant. It's capped where the step or its reverse would outrun the collisions of hard spheres 5 Å across. Where the two bind by over about 90 kJ/mol, most of the precursor can be held as their complex, and reacts more slowly than this. It's the forward rate alone, in the high-pressure limit, so a small molecule at a reactor's pressure can be far slower, and a surface far faster. The rates aren't checked against measurements, and an error of 10 kJ/mol changes one 8-fold at 300 °C. The methods share their entropies, whose error can be tenfold too, and isn't in the spread.", "200 °C": {"log10_of_the_rate_per_s": {"ωB97M-V": -23.6, "PBE0-D3(BJ)": -22.8, "r²SCAN-D4": -22.4, "ωB97M(2)": -24.2, "CCSD(T)": -24.1}, "spread_across_methods_in_powers_of_ten": 1.8, "in_ωB97M-V": {"set_by": "the saddle", "ΔH_kJ_per_mol": 228, "log10_of_the_prefactor_of_exp(−ΔH/RT)_per_s": 1.5}}, "300 °C": {"log10_of_the_rate_per_s": {"ωB97M-V": -19.1, "PBE0-D3(BJ)": -18.4, "r²SCAN-D4": -18.1, "ωB97M(2)": -19.6, "CCSD(T)": -19.6}, "spread_across_methods_in_powers_of_ten": 1.5, "in_ωB97M-V": {"set_by": "the saddle", "ΔH_kJ_per_mol": 228, "log10_of_the_prefactor_of_exp(−ΔH/RT)_per_s": 1.7}}, "400 °C": {"log10_of_the_rate_per_s": {"ωB97M-V": -15.9, "PBE0-D3(BJ)": -15.3, "r²SCAN-D4": -15.1, "ωB97M(2)": -16.3, "CCSD(T)": -16.3}, "spread_across_methods_in_powers_of_ten": 1.3, "in_ωB97M-V": {"set_by": "the saddle", "ΔH_kJ_per_mol": 229, "log10_of_the_prefactor_of_exp(−ΔH/RT)_per_s": 1.9}}}, "species": [{"species": "SiMe(NMe2)3", "name": "tris(dimethylamino)(methyl)silane", "formula": "C7H21N3Si", "spin": "singlet", "starts_relaxed": {"by the learned potential": 32, "by DFT, until clearly higher": 2}, "in_PBE0-D3(BJ)": {"bonds_to_the_centre": [{"ligand": "Me", "count": 1, "distances_Å": {"Si–C": 1.869}, "bond_order": 0.84, "relaxed_force_constant_N_per_m": 281, "ligand's_intrinsic_charge_e": -0.31}, {"ligand": "NMe2", "count": 3, "distances_Å": {"Si–N": 1.723}, "bond_order": 0.82, "relaxed_force_constant_N_per_m": 407, "ligand's_intrinsic_charge_e": -0.37}], "angles_degrees": {"C–Si–N": [109], "N–Si–N": [110]}, "centre's_charge_e": {"intrinsic": 1.43, "Bader": 3.09}, "dipole_moment_D": 0.22, "highest_filled_level_eV": -5.94, "orbital_gap_eV": 5.69, "zero_point_energy_kJ_per_mol": 749.2, "entropy_at_298_K_J_per_mol_K": 527, "strongest_harmonic_infrared_bands_[cm⁻¹,km/mol]": [[1021, 374], [1245, 217], [1329, 227], [2968, 517], [3012, 340]], "atoms_Å": "Si 0.000 0.000 0.000; C -1.646 -0.765 -0.445; H -1.889 -1.595 0.221; H -1.639 -1.151 -1.466; H -2.454 -0.035 -0.373; C 1.135 -2.482 0.464; N 1.240 -1.187 -0.154; C 2.567 -0.882 -0.616; H 1.418 -3.280 -0.235; H 1.787 -2.576 1.346; H 0.113 -2.674 0.792; H 2.907 -1.620 -1.354; H 3.305 -0.880 0.202; H 2.588 0.100 -1.088; C 0.233 1.178 -2.494; N 0.323 1.316 -1.065; C 0.996 2.517 -0.650; H -0.315 2.018 -2.941; H 1.224 1.145 -2.972; H -0.290 0.260 -2.764; H 2.033 2.564 -1.017; H 0.480 3.409 -1.027; H 1.024 2.579 0.438; C -1.119 1.420 2.097; N -0.058 0.571 1.625; C 1.069 0.518 2.518; H -0.792 2.462 2.226; H -1.501 1.077 3.067; H -1.954 1.424 1.395; H 1.527 1.507 2.671; H 0.772 0.143 3.506; H 1.835 -0.148 2.122"}}, {"species": "NH3", "name": "ammonia", "formula": "H3N", "smiles": "N", "spin": "singlet"}, {"species": "Si(NH2)(NMe2)3", "name": "aminotris(dimethylamino)silane", "formula": "C6H20N4Si", "spin": "singlet", "starts_relaxed": {"by the learned potential": 32, "by DFT, until clearly higher": 2}, "in_PBE0-D3(BJ)": {"bonds_to_the_centre": [{"ligand": "NH2", "count": 1, "distances_Å": {"Si–N": 1.719}, "bond_order": 0.84, "relaxed_force_constant_N_per_m": 383, "ligand's_intrinsic_charge_e": -0.38}, {"ligand": "NMe2", "count": 3, "distances_Å": {"Si–N": 1.719}, "bond_order": 0.8, "relaxed_force_constant_N_per_m": 406, "ligand's_intrinsic_charge_e": -0.38}], "angles_degrees": {"N–Si–N": [104, 105, 111, 112, 113]}, "centre's_charge_e": {"intrinsic": 1.51, "Bader": 3.16}, "dipole_moment_D": 0.59, "highest_filled_level_eV": -5.91, "orbital_gap_eV": 5.64, "zero_point_energy_kJ_per_mol": 722.9, "entropy_at_298_K_J_per_mol_K": 527, "strongest_harmonic_infrared_bands_[cm⁻¹,km/mol]": [[1024, 414], [1331, 213], [2970, 478], [2975, 150], [3011, 310]], "atoms_Å": "Si 0.000 0.000 0.000; N 1.667 0.293 0.297; H 2.193 -0.255 0.957; H 2.042 1.222 0.214; C -0.517 0.413 -2.689; N -0.548 0.922 -1.344; C -0.646 2.358 -1.280; H -0.489 -0.676 -2.683; H -1.415 0.721 -3.242; H 0.354 0.772 -3.257; H -0.683 2.690 -0.242; H -1.558 2.713 -1.779; H 0.204 2.857 -1.769; C 0.877 -2.439 -1.032; N -0.096 -1.692 -0.276; C -1.309 -2.428 -0.036; H 1.766 -1.834 -1.207; H 0.484 -2.759 -2.009; H 1.179 -3.347 -0.495; H -1.835 -2.682 -0.968; H -1.991 -1.849 0.588; H -1.098 -3.371 0.485; C -0.604 0.304 2.677; N -1.006 0.487 1.308; C -2.405 0.795 1.170; H 0.471 0.134 2.742; H -1.111 -0.550 3.150; H -0.836 1.193 3.277; H -2.654 1.736 1.679; H -3.047 0.015 1.606; H -2.667 0.898 0.117"}}, {"species": "CH4", "name": "methane", "formula": "CH4", "smiles": "C", "spin": "singlet"}], "run_times": ["search over shapes, conformers and spins, with the learned potential OrbMol-v2, 4 runs (4 to 32 atoms): 11 to 141 s each on 4 vCPUs (AMD EPYC).", "PBE0-D3(BJ) relaxations and vibrations, in the DFT code, 2 runs (31 to 32 atoms): 95 to 102 s each on 16 vCPUs (AMD EPYC).", "single points in four functionals, with PBE0's charges and bond orders, in the DFT code, 3 runs (31 to 36 atoms): 76 to 101 s each on 16 vCPUs (AMD EPYC).", "PBE0-D3(BJ) relaxations and vibrations, in the DFT code, 2 runs (4 to 5 atoms): 7 s each on 4 vCPUs (AMD EPYC).", "single points in four functionals, with PBE0's charges and bond orders, in the DFT code, 2 runs (4 to 5 atoms): 14 to 15 s each on 4 vCPUs (AMD EPYC).", "CCSD(T) in a triple-zeta basis, and MP2 in a quadruple-zeta one, in the DFT code, 3 runs (31 to 36 atoms): 42 to 79 s each on one H200.", "CCSD(T) in a triple-zeta basis, and MP2 in a quadruple-zeta one, in the DFT code, 2 runs (4 to 5 atoms): 3 to 5 s each on 4 vCPUs (AMD EPYC).", "search for the saddle point, with the learned potential OrbMol-v2 (36 atoms): 1,541 s on 4 vCPUs (AMD EPYC).", "PBE0-D3(BJ) saddle search and vibrations, in the DFT code (36 atoms): 114 s on 16 vCPUs (AMD EPYC)."]}